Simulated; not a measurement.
{"material": "bilayer ZrTe₅", "family": "van der Waals bilayers", "design": {"layer": "ZrTe5"}, "joint": "bilayer ZrTe₅", "method": "Two layers in vacuum, at 0 K, with their atoms and lattice relaxed in r²SCAN+rVV10 (PAW, 500 eV, and 700 eV for the lattice). They are also pressed up to 1.2 Å closer and relaxed again, and the lower minimum is kept. Stiffnesses are those between the layers' centres of mass, with each plane of atoms free to move as a whole, and that for shear is the mean of two directions. The parted layers keep the joint's lattice. Where a crystal has two unlike gaps that alternate, only one is calculated. Band gaps are found on a k-mesh, where any spin–orbit shift is r²SCAN's, and any shift to HSE06 is interpolated from a mesh that may be coarser. Energies and forces have no spin–orbit coupling or dipole correction. No other stacking, magnetic order or charge-density wave is sought.", "check_against_measurements": {"summary": "Against the shear modes of few-layer graphene, hBN and 18 stacks of chalcogenides, measured by Raman scattering or pump and probe, the mean shear stiffness was 38% off in a change between two of them, and it met the check's bar only without Bi₂Te₃ (Zhao et al., 2014), which had been set aside beforehand. It was too low in every case, and by 26 to 62% in the tellurides, among them MnBi₂Te₄ (Bartram et al., 2022), the only magnet or ternary, and one crystal's softer direction was threefold off (Froehlicher et al., 2017). Against breathing modes the normal stiffness was too low in 17 of 20 crystals, and most of its error is from Bi₂Te₃ and MnBi₂Te₄, whose measurements others contradict. The gap was 0.15 Å wider on average than 26 bulk crystals' (Crystallography Open Database), or 0.08 Å without the four whose outermost atoms are pnictogens. The work of separation missed its bar, and at 0.19 J/m² off in a change did no better than predicting none.", "properties": {"shear stiffness": {"bar": "met", "least_change_taken_as_resolved": "40%"}, "normal stiffness": {"bar": "missed, with an error in a change of 76% on all 20 crystals, against a bar of 28%, and 104% for predicting no change", "least_change_taken_as_resolved": "80%"}, "gap between the layers": {"bar": "missed, with an error in a change of 0.33 Å, against a bar of 0.15, and 0.64 for predicting no change", "least_change_taken_as_resolved": "0.35 Å"}}, "failed": {"work of separation": "an error in a change of 0.19 J/m², against a bar of 0.10 and 0.19 for predicting no change"}}, "start": "The layers began as they lie in a library's structure of the crystal, which a learned potential had relaxed. Their gap began at 2.23 Å. Once relaxed, they were pressed 1.2 Å closer and relaxed again, which led to the same energy, within 0.002 J/m².", "spins": "The calculation has no spin polarisation.", "k_mesh": [14, 4], "values": {"normal_stiffness_GPa_per_nm": 42.1, "breathing_mode_per_cm": 23.2, "breathing_mode_share_of_rigid_motion": 0.99, "shear_stiffness_GPa_per_nm": 5.2, "shear_modes_per_cm": [5.3, 10.2], "gap_between_outermost_nuclei_angstrom": 2.05, "nearest_atoms": "Te–Te", "nearest_distance_angstrom": 4.26, "work_of_separation_J_per_m2": 0.256, "rigid_pull_angstrom_and_J_per_m2": [[-0.3595, 0.041], [-0.1795, 0.0086], [0.0005, 0.0], [0.1805, 0.0062], [0.3605, 0.0209], [0.5405, 0.0399], [0.7205, 0.0604], [0.9005, 0.0808], [1.0805, 0.1]], "one_layer_as_it_lies_in_the_joint": {"method": "HSE06 plus r²SCAN's spin–orbit shift; so small a gap may close between the mesh's points", "band_gap_eV": 0.23}, "bilayer": {"method": "HSE06 plus r²SCAN's spin–orbit shift; so small a gap may close between the mesh's points", "band_gap_eV": 0.16}}, "structure_before_relaxing": {"lattice_angstrom": [[4.0486, 0.0, 0.0], [0.0, 13.8187, 0.0], [0.0, 0.0, 29.16]], "symbols": ["Zr", "Te", "Te", "Te", "Te", "Te", "Te", "Te", "Te", "Te", "Zr", "Te", "Zr", "Te", "Te", "Te", "Te", "Te", "Te", "Te", "Te", "Te", "Zr", "Te"], "positions_angstrom": [[2.024, 10.364, 9.734], [0.0, 10.364, 11.949], [0.0, 11.737, 8.036], [0.0, 8.991, 8.036], [2.024, 7.81, 11.306], [2.024, 12.918, 11.306], [0.0, 0.901, 10.193], [0.0, 6.008, 10.193], [2.024, 4.828, 13.463], [2.024, 2.082, 13.463], [0.0, 3.455, 11.764], [2.024, 3.455, 9.55], [0.0, 10.364, 17.396], [2.024, 10.364, 19.61], [2.024, 11.737, 15.697], [2.024, 8.991, 15.697], [0.0, 7.81, 18.967], [0.0, 12.918, 18.967], [2.024, 0.901, 17.854], [2.024, 6.008, 17.854], [0.0, 4.828, 21.124], [0.0, 2.082, 21.124], [2.024, 3.455, 19.426], [0.0, 3.455, 17.211]], "layer": [0, 0, 0, 0, 0, 0, 0, 0, 0, 0, 0, 0, 1, 1, 1, 1, 1, 1, 1, 1, 1, 1, 1, 1]}, "structure": {"lattice_angstrom": [[4.0198, 0.0, 0.0], [0.0, 13.7524, 0.0], [0.0, 0.0, 27.0]], "symbols": ["Zr", "Te", "Te", "Te", "Te", "Te", "Te", "Te", "Te", "Te", "Zr", "Te", "Zr", "Te", "Te", "Te", "Te", "Te", "Te", "Te", "Te", "Te", "Zr", "Te"], "positions_angstrom": [[2.01, 10.314, 8.814], [0.0, 10.314, 11.032], [0.0, 11.687, 7.125], [0.0, 8.941, 7.125], [2.01, 7.767, 10.372], [2.01, 12.861, 10.372], [0.0, 0.899, 9.224], [0.0, 5.977, 9.224], [2.01, 4.813, 12.475], [2.01, 2.063, 12.475], [0.0, 3.438, 10.786], [2.01, 3.438, 8.565], [0.0, 10.314, 16.214], [2.01, 10.314, 18.435], [2.01, 11.689, 14.525], [2.01, 8.939, 14.525], [0.0, 7.775, 17.775], [0.0, 12.854, 17.775], [2.01, 0.891, 16.628], [2.01, 5.985, 16.628], [0.0, 4.811, 19.875], [0.0, 2.065, 19.875], [2.01, 3.438, 18.185], [0.0, 3.438, 15.968]], "layer": [0, 0, 0, 0, 0, 0, 0, 0, 0, 0, 0, 0, 1, 1, 1, 1, 1, 1, 1, 1, 1, 1, 1, 1]}, "run_times": ["r²SCAN+rVV10 relaxation of the lattice in the DFT code, 2 runs (24 atoms): 551 to 1,110 s each on 16 vCPUs (AMD EPYC).", "r²SCAN+rVV10 relaxation, 3 runs (12 to 24 atoms): 32 to 146 s each on 16 vCPUs (AMD EPYC, Intel Xeon).", "r²SCAN+rVV10 single points, 15 runs (24 atoms): 182 to 919 s each on 16 vCPUs (AMD EPYC, Intel Xeon).", "r²SCAN+rVV10 band edges, 4 runs (12 to 24 atoms): 16 to 54 s each on 16 vCPUs (AMD EPYC).", "r²SCAN spin–orbit band edges (12 atoms): 280 s on 16 vCPUs (AMD EPYC).", "HSE06 band edges, 2 runs (12 to 24 atoms): 608 to 1,303 s each on 16 vCPUs (AMD EPYC, Intel Xeon).", "r²SCAN spin–orbit band edges (24 atoms): 553 s on 60 vCPUs (AMD EPYC)."]}